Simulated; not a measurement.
{"formula": "La2MoO5", "space_group": "P4/m", "property": "a calculation that gave no result", "of": {"calculation": "the electrons' response", "settings": {"functional": "hse06"}}, "method": {"name": "the electrons' response in HSE06, for the crystal as relaxed in r²SCAN+U (U = 2.7 eV on Mo)", "program": "dft"}, "notes": ["The remaining notes are on the crystal's structure and ground state.", "The gap in r²SCAN+U may be too narrow, but a U on Mo or W can also open a gap in a crystal that is really a metal.", "r²SCAN+U can choose the wrong magnetic order, or give one to a crystal that really has none."], "caution": "The crystal's structure or ground state is in some doubt; see the notes after the results.", "structure": {"cell": {"a": 12.619, "c": 6.167}, "sites": [["La", "4j", 0.0925, 0.268, 0], ["La", "4j", 0.2255, 0.6159, 0], ["La", "4k", 0.1091, 0.7947, 0.5], ["La", "4k", 0.297, 0.3913, 0.5], ["Mo", "2g", 0, 0, 0.1844], ["Mo", "2h", 0.5, 0.5, 0.1939], ["Mo", "4i", 0, 0.5, 0.2646], ["O", "4j", 0.1003, 0.4634, 0], ["O", "4k", 0.1043, 0.4627, 0.5], ["O", "8l", 0.0432, 0.145, 0.2725], ["O", "8l", 0.0514, 0.6385, 0.2388], ["O", "8l", 0.2429, 0.2568, 0.2475], ["O", "8l", 0.3504, 0.5436, 0.2626]], "relaxed_in": "r²SCAN+U (U = 2.7 eV on Mo)", "starting_structure": "a calculated one from the Open Quantum Materials Database"}, "ground_state": {"method": "r²SCAN+U", "program": "dft", "energy_above_hull_meV_per_atom": 49, "magnetic_order": "antiferromagnetic"}, "notes_on_the_results": {"notes": ["It was stopped before it finished.", "The remaining notes are on the crystal's structure and ground state.", "A U works against bonds between atoms of Mo or W, and favours moments in their place: in our tests with r²SCAN, it removed the pairs of MoO₂'s measured structure, and took the real La₂Mo₂O₇ from 9 to 67 meV per atom above the hull. This crystal has such bonds, so its energy above the hull is probably too high. Here such atoms have moments and lie near enough to bond, so those moments, the structure and any gap may be false."]}, "run_times": {"this_calculation": ["HSE06 single point, unfinished (128 atoms, 4 k-points, spin-polarised): 5.0 h on 32 vCPUs (Intel Xeon)."]}}